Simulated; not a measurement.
{"material": "amorphous La₁O₁.₀₉N₀.₂₇ on monolayer MoTe₂", "family": "amorphous insulators on monolayer channels", "design": {"channel": "MoTe2", "host": "La", "guest": "La", "share": 0.5, "nitrogen": 0.2}, "what": "one periodic stack of amorphous La₁O₁.₀₉N₀.₂₇ and monolayer MoTe₂, with two interfaces", "formula": "La53Mo12H8N15O61Te24", "method": "A stack is periodic, with one perfect trigonal prismatic sheet of 12 formula units between the two faces of a film of the insulator. The film was melted and quenched alone by the learned potential PET-MAD, with every mass set to 25 u, and four hydrogens on each face, which extra anions balance (two H₂O in an oxide). Restraints kept it within 21 Å, the anions apart, and each hydrogen on an anion near its face. That potential, with D3's dispersion, laid the sheet on the film and set the stack's height. Then r²SCAN+rVV10 relaxed its atoms for up to about eight steps at Γ, and r²SCAN at one other k-point lined up the sheet and the film's middle by the potentials at their atoms. The insulator's edges are medians over 6 cells of the glass alone, which PET-MAD quenched and r²SCAN relaxed. They are from PBE0 with 1/ε∞ of exact exchange, in one snapshot of PET-MAD's zero-point and 300 K vibrations. The sheet is cut from the 2H crystal, as r²SCAN+rVV10 relaxes that. Its edges are the free sheet's in HSE06, each moved as spin–orbit coupling moves r²SCAN's. The code is our DFT code, but for the crystal, the spin–orbit shifts and the glass's ε∞, which are VASP's.", "check_against_measurements": {"summary": "This method failed its check, against 20 barriers for holes by photoemission on MoS₂ and WS₂ of one or more layers. A change of insulator was 1.31 eV off (root mean square), where 0.5 was allowed and predicting no change gives 1.28. The values were 1.0 eV off, and the worst, one each of TiO₂ and ZnO, 2.5 eV. Three changes of channel on silica were 0.95 eV off, against 0.57. Six conduction edges by internal photoemission were from 0.4 eV too low to 1.4 eV too high. These figures are from before hydrogen was tethered to the anions in the melt. The channel's gap, which the barrier for electrons subtracts, is unchecked, as are the density, the permittivity and the bonds.", "properties": {}}, "caveats": ["The barriers rest on the dipoles of the film's faces, which the potential and the assumed amount of hydrogen set, and the standard errors leave that out. The potential feels no long-range field, and nothing keeps a film unpolarised. So a stack's barriers are for the film's middle, between faces whose own can differ by 2 eV. An insulator that is grown on a sheet may meet it quite differently, and its screening of the sheet's gap isn't included.", "A stack has a gap if r²SCAN gives it over 0.3 eV at its one k-point. The others are averaged in, and the mean is unsound if they are the majority.", "By our own rule, a cell is partly crystallised if its cations' strongest Bragg peak is over half a perfect crystal's. Glassy ones have 0.15 to 0.4 of it, and some lie between.", "The hybrid's gaps of these glasses can miss those of real films by about 2 eV either way. Silica's is 9.9 eV against a measured 8.9 (Afanas'ev and Stesmans, 2000).", "The quick quench leaves defects in some films, such as molecules of water, or silicon with under four anions."], "this_stack": {"electron_barrier_ev": null, "hole_barrier_ev": null, "r2scan_gap_at_one_k_point_ev": 0.117}, "mean_of_all_stacks": {"electron_barrier_ev": null, "hole_barrier_ev": null, "percent_with_a_gap": 0.0}, "partly_crystallised": false, "strongest_bragg_peak_of_the_cations": 0.389, "closest_pair_across_without_hydrogen": {"atoms": "Te–N", "angstrom": 2.87}, "hydrogens_on_no_anion": 0, "oxygens_with_two_or_more_hydrogens": 0, "quench_ps": 15.3, "structure_from_learned_potential": {"lattice_angstrom": [[12.271, 0.0, 0.0], [-6.135, 10.627, 0.0], [0.0, 0.0, 26.38]], "sites_fractional": [["Mo", 0.1457, 0.6551, 0.0542], ["Te", 0.8108, 0.3175, 0.9842], ["Te", 0.8093, 0.3156, 0.1211], ["Mo", 0.3113, 0.9838, 0.0541], ["Te", 0.9768, 0.6509, 0.9862], ["Te", 0.9763, 0.65, 0.122], ["Mo", 0.1392, 0.1473, 0.055], ["Te", 0.8101, 0.8162, 0.9856], ["Te", 0.8103, 0.8183, 0.1233], ["Mo", 0.3082, 0.4833, 0.0541], ["Te", 0.9744, 0.1453, 0.9859], ["Te", 0.974, 0.1508, 0.1221], ["Mo", 0.4726, 0.8172, 0.0538], ["Te", 0.1442, 0.4875, 0.9868], ["Te", 0.141, 0.4828, 0.1201], ["Mo", 0.4783, 0.317, 0.0537], ["Te", 0.1426, 0.9828, 0.9866], ["Te", 0.1435, 0.9832, 0.1226], ["Mo", 0.647, 0.6513, 0.0546], ["Te", 0.3059, 0.313, 0.9881], ["Te", 0.3106, 0.3177, 0.1208], ["Mo", 0.809, 0.982, 0.0541], ["Te", 0.4776, 0.6486, 0.9877], ["Te", 0.476, 0.6503, 0.1208], ["Mo", 0.6426, 0.1521, 0.0526], ["Te", 0.309, 0.8176, 0.9844], ["Te", 0.3098, 0.8185, 0.1232], ["Mo", 0.8099, 0.4826, 0.0534], ["Te", 0.4747, 0.1505, 0.985], ["Te", 0.4781, 0.1512, 0.1221], ["Mo", 0.9754, 0.8171, 0.0546], ["Te", 0.6438, 0.4839, 0.9852], ["Te", 0.6448, 0.4834, 0.1216], ["Mo", 0.9749, 0.3148, 0.0529], ["Te", 0.6416, 0.9826, 0.9857], ["Te", 0.6411, 0.9842, 0.1207], ["La", 0.258, 0.1392, 0.5686], ["La", 0.8911, 0.4591, 0.834], ["La", 0.4951, 0.1997, 0.4673], ["La", 0.1602, 0.482, 0.7676], ["N", 0.2159, 0.3254, 0.8037], ["O", 0.4259, 0.0027, 0.8492], ["O", 0.414, 0.6704, 0.4691], ["La", 0.8081, 0.09, 0.564], ["O", 0.5029, 0.7362, 0.6687], ["La", 0.4538, 0.8699, 0.4599], ["O", 0.0522, 0.5808, 0.3301], ["La", 0.906, 0.7179, 0.3326], ["La", 0.2939, 0.2804, 0.73], ["O", 0.6805, 0.656, 0.6305], ["La", 0.4884, 0.0487, 0.5845], ["O", 0.4569, 0.3447, 0.3305], ["La", 0.6257, 0.8063, 0.3575], ["N", 0.7269, 0.6767, 0.761], ["La", 0.9456, 0.9962, 0.6862], ["O", 0.6164, 0.4301, 0.4751], ["O", 0.2559, 0.7306, 0.2511], ["La", 0.2794, 0.6553, 0.6528], ["N", 0.4689, 0.2245, 0.5579], ["O", 0.7672, 0.9952, 0.7152], ["O", 0.5451, 0.65, 0.8472], ["O", 0.5378, 0.5826, 0.3813], ["O", 0.6587, 0.148, 0.7477], ["O", 0.0287, 0.0181, 0.4228], ["O", 0.3729, 0.0405, 0.4032], ["La", 0.1242, 0.2183, 0.4629], ["La", 0.5989, 0.7722, 0.5909], ["O", 0.5779, 0.9554, 0.3936], ["O", 0.3132, 0.8147, 0.7115], ["N", 0.4703, 0.3103, 0.7748], ["O", 0.4461, 0.3757, 0.881], ["N", 0.3409, 0.2134, 0.2414], ["O", 0.6439, 0.2532, 0.3854], ["La", 0.5873, 0.4469, 0.5785], ["O", 0.1802, 0.1177, 0.6593], ["La", 0.1413, 0.3157, 0.6376], ["O", 0.1855, 0.2873, 0.5476], ["N", 0.8141, 0.141, 0.3397], ["La", 0.9608, 0.0605, 0.3423], ["O", 0.0537, 0.4663, 0.6926], ["O", 0.4722, 0.5532, 0.5542], ["O", 0.794, 0.3687, 0.6654], ["La", 0.2763, 0.8182, 0.7983], ["O", 0.821, 0.8477, 0.3269], ["La", 0.6358, 0.453, 0.3829], ["O", 0.9298, 0.3292, 0.2548], ["O", 0.8122, 0.529, 0.5745], ["La", 0.8852, 0.7468, 0.598], ["N", 0.5651, 0.6013, 0.2546], ["La", 0.6292, 0.5042, 0.8254], ["La", 0.2488, 0.7945, 0.3319], ["O", 0.0396, 0.2059, 0.7169], ["O", 0.2596, 0.1296, 0.4792], ["O", 0.6449, 0.2323, 0.2599], ["La", 0.3362, 0.4707, 0.3444], ["O", 0.3642, 0.9877, 0.2956], ["La", 0.8529, 0.5716, 0.4848], ["O", 0.5262, 0.8755, 0.7911], ["N", 0.0473, 0.5447, 0.5097], ["N", 0.7578, 0.0, 0.8572], ["O", 0.8545, 0.6408, 0.8585], ["O", 0.9878, 0.8179, 0.6884], ["N", 0.826, 0.6521, 0.4091], ["O", 0.3604, 0.7508, 0.5711], ["La", 0.1027, 0.5387, 0.4245], ["La", 0.6395, 0.1036, 0.8327], ["La", 0.4858, 0.7795, 0.8703], ["O", 0.2978, 0.4712, 0.7005], ["N", 0.6551, 0.3069, 0.8595], ["La", 0.9362, 0.5705, 0.7051], ["O", 0.2628, 0.9532, 0.5896], ["La", 0.5561, 0.3855, 0.2536], ["La", 0.2794, 0.5212, 0.5245], ["N", 0.2552, 0.475, 0.2613], ["La", 0.8709, 0.8893, 0.4843], ["N", 0.5935, 0.0784, 0.4996], ["O", 0.684, 0.8329, 0.4471], ["O", 0.2094, 0.4206, 0.4298], ["O", 0.1185, 0.8885, 0.3474], ["La", 0.9557, 0.4536, 0.5926], ["O", 0.5001, 0.3917, 0.664], ["La", 0.5951, 0.2878, 0.7103], ["La", 0.5537, 0.5843, 0.7005], ["O", 0.6007, 0.9216, 0.2781], ["La", 0.1631, 0.9315, 0.4353], ["N", 0.8456, 0.9257, 0.5823], ["La", 0.556, 0.0694, 0.3313], ["O", 0.4574, 0.0747, 0.6738], ["La", 0.7985, 0.1105, 0.2488], ["La", 0.5496, 0.9481, 0.7027], ["O", 0.9457, 0.9672, 0.7783], ["La", 0.7661, 0.1617, 0.4311], ["O", 0.9019, 0.3825, 0.4148], ["La", 0.9651, 0.79, 0.7834], ["La", 0.7162, 0.8521, 0.7876], ["O", 0.9333, 0.2442, 0.6194], ["O", 0.0771, 0.6678, 0.6219], ["O", 0.1923, 0.9394, 0.7712], ["La", 0.0016, 0.1689, 0.8162], ["O", 0.9437, 0.3185, 0.7917], ["O", 0.7777, 0.4514, 0.7668], ["O", 0.2951, 0.6329, 0.8369], ["O", 0.9698, 0.094, 0.2551], ["O", 0.0775, 0.3242, 0.8851], ["O", 0.3975, 0.6975, 0.335], ["O", 0.7475, 0.6885, 0.5227], ["La", 0.5738, 0.6188, 0.4691], ["La", 0.173, 0.7556, 0.5423], ["O", 0.2258, 0.7721, 0.4408], ["O", 0.9062, 0.1236, 0.483], ["La", 0.1691, 0.2617, 0.239], ["La", 0.2972, 0.1209, 0.3261], ["La", 0.406, 0.1901, 0.8477], ["O", 0.1707, 0.4896, 0.5983], ["La", 0.2254, 0.9425, 0.6812], ["La", 0.4377, 0.7279, 0.2487], ["O", 0.7463, 0.4929, 0.306], ["O", 0.0159, 0.8048, 0.5123], ["La", 0.1015, 0.5253, 0.245], ["La", 0.3113, 0.4473, 0.8729], ["O", 0.1769, 0.2272, 0.3278], ["N", 0.0524, 0.6306, 0.7822], ["O", 0.6277, 0.9822, 0.6148], ["La", 0.8609, 0.2408, 0.708], ["La", 0.847, 0.3679, 0.3283], ["H", 0.5607, 0.6054, 0.2157], ["H", 0.6095, 0.1897, 0.2282], ["H", 0.6579, 0.6642, 0.2617], ["H", 0.3302, 0.1458, 0.216], ["H", 0.653, 0.309, 0.8984], ["H", 0.7962, 0.0058, 0.8922], ["H", 0.0286, 0.317, 0.9147], ["H", 0.8653, 0.6668, 0.8936]]}, "structure_after_r2scan": {"lattice_angstrom": [[12.271, 0.0, 0.0], [-6.135, 10.627, 0.0], [0.0, 0.0, 26.38]], "sites_fractional": [["Mo", 0.1509, 0.6422, 0.0544], ["Te", 0.7994, 0.3049, 0.9815], ["Te", 0.7987, 0.3043, 0.1262], ["Mo", 0.2801, 0.956, 0.055], ["Te", 0.9637, 0.64, 0.994], ["Te", 0.9651, 0.6383, 0.1168], ["Mo", 0.1523, 0.1407, 0.058], ["Te", 0.8003, 0.807, 0.9826], ["Te", 0.7979, 0.8053, 0.128], ["Mo", 0.2755, 0.4511, 0.0518], ["Te", 0.9619, 0.1337, 0.9954], ["Te", 0.9612, 0.1396, 0.1171], ["Mo", 0.4632, 0.8261, 0.0536], ["Te", 0.13, 0.4772, 0.9821], ["Te", 0.1331, 0.4723, 0.1241], ["Mo", 0.4641, 0.3284, 0.0555], ["Te", 0.1314, 0.9759, 0.9845], ["Te", 0.1328, 0.9726, 0.1286], ["Mo", 0.6556, 0.641, 0.0542], ["Te", 0.2949, 0.2987, 0.9844], ["Te", 0.301, 0.3093, 0.1298], ["Mo", 0.7741, 0.9479, 0.0558], ["Te", 0.4652, 0.6377, 0.9922], ["Te", 0.465, 0.637, 0.1124], ["Mo", 0.6515, 0.139, 0.0537], ["Te", 0.2965, 0.8082, 0.9822], ["Te", 0.299, 0.808, 0.1261], ["Mo", 0.7792, 0.4509, 0.0543], ["Te", 0.4648, 0.142, 0.9927], ["Te", 0.4681, 0.1431, 0.1164], ["Mo", 0.9648, 0.8268, 0.0559], ["Te", 0.6319, 0.4726, 0.9824], ["Te", 0.6355, 0.475, 0.125], ["Mo", 0.9639, 0.3258, 0.0538], ["Te", 0.6323, 0.9727, 0.9826], ["Te", 0.627, 0.9708, 0.1261], ["La", 0.2629, 0.1478, 0.5706], ["La", 0.9005, 0.4753, 0.8347], ["La", 0.4965, 0.2168, 0.4685], ["La", 0.172, 0.4966, 0.7669], ["N", 0.2289, 0.3446, 0.8028], ["O", 0.4355, 0.0063, 0.8531], ["O", 0.3942, 0.6539, 0.4608], ["La", 0.8219, 0.1011, 0.5684], ["O", 0.5079, 0.7469, 0.6669], ["La", 0.4637, 0.8629, 0.4651], ["O", 0.0638, 0.5803, 0.3312], ["La", 0.9181, 0.7144, 0.3265], ["La", 0.3044, 0.2893, 0.7295], ["O", 0.6829, 0.6632, 0.6304], ["La", 0.4951, 0.059, 0.5826], ["O", 0.4587, 0.3305, 0.3229], ["La", 0.6133, 0.808, 0.3517], ["N", 0.7322, 0.6892, 0.761], ["La", 0.9535, 0.0056, 0.6878], ["O", 0.6137, 0.4447, 0.4721], ["O", 0.2629, 0.7313, 0.2495], ["La", 0.2848, 0.6671, 0.6508], ["N", 0.4751, 0.236, 0.5587], ["O", 0.7759, 0.0081, 0.7191], ["O", 0.5507, 0.655, 0.8506], ["O", 0.5394, 0.5796, 0.3781], ["O", 0.6632, 0.1589, 0.7481], ["O", 0.0281, 0.0178, 0.4223], ["O", 0.3716, 0.0853, 0.3931], ["La", 0.1261, 0.2201, 0.4627], ["La", 0.6048, 0.7808, 0.589], ["O", 0.5077, 0.9149, 0.382], ["O", 0.3199, 0.822, 0.7122], ["N", 0.4771, 0.3159, 0.7757], ["O", 0.4545, 0.3802, 0.8836], ["N", 0.3272, 0.2092, 0.2242], ["O", 0.6683, 0.2765, 0.3948], ["La", 0.5901, 0.4584, 0.5786], ["O", 0.184, 0.1222, 0.6611], ["La", 0.149, 0.3273, 0.6394], ["O", 0.1878, 0.2935, 0.5484], ["N", 0.7798, 0.1115, 0.342], ["La", 0.9467, 0.0484, 0.3436], ["O", 0.058, 0.4775, 0.6932], ["O", 0.4752, 0.5631, 0.5516], ["O", 0.7978, 0.3779, 0.6661], ["La", 0.2853, 0.8296, 0.7987], ["O", 0.8208, 0.8366, 0.3343], ["La", 0.6438, 0.459, 0.3783], ["O", 0.9487, 0.3167, 0.2581], ["O", 0.815, 0.5396, 0.5757], ["La", 0.8912, 0.7545, 0.5992], ["N", 0.5809, 0.5931, 0.2506], ["La", 0.6335, 0.5108, 0.825], ["La", 0.2823, 0.8034, 0.3298], ["O", 0.0491, 0.217, 0.7194], ["O", 0.2571, 0.1304, 0.4819], ["O", 0.6321, 0.2061, 0.2562], ["La", 0.334, 0.4609, 0.3438], ["O", 0.3806, 0.0, 0.2914], ["La", 0.8569, 0.5844, 0.4853], ["O", 0.5334, 0.8803, 0.7918], ["N", 0.0471, 0.5526, 0.5079], ["N", 0.7683, 0.0144, 0.861], ["O", 0.8586, 0.6526, 0.8599], ["O", 0.9953, 0.8273, 0.6903], ["N", 0.8476, 0.6281, 0.4007], ["O", 0.3707, 0.7608, 0.565], ["La", 0.1156, 0.5475, 0.4243], ["La", 0.6494, 0.1132, 0.8328], ["La", 0.4885, 0.7852, 0.8712], ["O", 0.3052, 0.4872, 0.6992], ["N", 0.6604, 0.3118, 0.8614], ["La", 0.943, 0.5825, 0.7057], ["O", 0.2697, 0.9609, 0.5892], ["La", 0.5609, 0.3744, 0.2498], ["La", 0.2779, 0.5206, 0.5247], ["N", 0.2441, 0.4747, 0.2556], ["La", 0.8689, 0.8989, 0.4856], ["N", 0.5904, 0.0877, 0.4947], ["O", 0.6669, 0.8481, 0.4512], ["O", 0.217, 0.4144, 0.4253], ["O", 0.1287, 0.8881, 0.3425], ["La", 0.9584, 0.4628, 0.5932], ["O", 0.4938, 0.3992, 0.6648], ["La", 0.5983, 0.2938, 0.7078], ["La", 0.5543, 0.5958, 0.7], ["O", 0.6013, 0.8809, 0.2685], ["La", 0.1704, 0.9407, 0.4311], ["N", 0.8561, 0.9354, 0.5833], ["La", 0.5507, 0.097, 0.3443], ["O", 0.4637, 0.0827, 0.6727], ["La", 0.766, 0.0861, 0.2514], ["La", 0.558, 0.9577, 0.7024], ["O", 0.9539, 0.9761, 0.7808], ["La", 0.7706, 0.1589, 0.4355], ["O", 0.9347, 0.359, 0.4098], ["La", 0.9757, 0.8004, 0.7847], ["La", 0.7252, 0.8619, 0.7904], ["O", 0.9408, 0.2549, 0.6241], ["O", 0.0827, 0.68, 0.6218], ["O", 0.2044, 0.9524, 0.773], ["La", 0.0146, 0.1786, 0.8154], ["O", 0.9564, 0.3316, 0.7968], ["O", 0.7864, 0.4653, 0.7682], ["O", 0.2978, 0.6365, 0.841], ["O", 0.9418, 0.0712, 0.2567], ["O", 0.1001, 0.2843, 0.8964], ["O", 0.3953, 0.6754, 0.3275], ["O", 0.7448, 0.6975, 0.5206], ["La", 0.5681, 0.622, 0.4661], ["La", 0.1763, 0.7656, 0.5397], ["O", 0.2399, 0.7909, 0.4445], ["O", 0.9077, 0.1206, 0.4857], ["La", 0.1267, 0.257, 0.2403], ["La", 0.2812, 0.1098, 0.314], ["La", 0.4141, 0.1945, 0.8472], ["O", 0.172, 0.4982, 0.5985], ["La", 0.2306, 0.9472, 0.6806], ["La", 0.4278, 0.6922, 0.2402], ["O", 0.7513, 0.4775, 0.3], ["O", 0.0133, 0.8098, 0.5106], ["La", 0.0941, 0.5324, 0.2467], ["La", 0.3187, 0.4523, 0.8739], ["O", 0.1647, 0.2233, 0.3234], ["N", 0.0609, 0.6454, 0.7834], ["O", 0.6349, 0.9914, 0.6138], ["La", 0.8696, 0.255, 0.7112], ["La", 0.8603, 0.3634, 0.3316], ["H", 0.6194, 0.6377, 0.217], ["H", 0.5538, 0.1374, 0.2427], ["H", 0.6514, 0.6468, 0.2756], ["H", 0.3183, 0.1263, 0.2102], ["H", 0.6507, 0.3257, 0.8994], ["H", 0.8145, 0.0105, 0.8929], ["H", 0.0302, 0.2787, 0.9151], ["H", 0.8713, 0.6796, 0.8948]]}, "definitions": "The barrier for holes is the channel's valence edge less the insulator's, and that for electrons is the insulator's conduction edge less the channel's. By our own rule, the glass's valence edge passes over one filled level for every 20 anions, which in oxides usually puts it 0.2 to 0.7 eV under the highest, and with nitrogen can put it further. Its conduction edge passes over up to as many empty levels that are spread over fewer than ten atoms.", "notes_on_the_results": {"why_null": "Most of this design's stacks have no gap, so charge can cross their interfaces and pin the line-up. The mean barriers are left null, as are those of each stack with no gap."}, "run_times": ["r²SCAN and HSE06 on the channel in our DFT code, 2 runs (3 to 12 atoms): 17 to 235 s each on 16 vCPUs (AMD EPYC, Intel Xeon).", "melt, quench and vibrations of the glass with PET-MAD, 6 runs (92 atoms): 1,346 to 2,414 s each on 4 vCPUs (AMD EPYC).", "r²SCAN relaxation of the glass in our DFT code, 6 runs (92 atoms): 142 to 926 s each on 16 vCPUs (AMD EPYC, Intel Xeon).", "levels of the glass in our DFT code, once with HSE06 and twice with dielectric-dependent PBE0, 6 runs (92 atoms): 283 to 610 s each on 16 vCPUs (AMD EPYC, Intel Xeon).", "melt and quench of the film with PET-MAD, 16 runs (137 atoms): 1,112 to 4,088 s each on 4 vCPUs (AMD EPYC, Intel Xeon).", "relaxation of the sheet on the film with PET-MAD and D3, 16 runs (173 atoms): 159 to 730 s each on 4 vCPUs (AMD EPYC).", "r²SCAN+rVV10 relaxation of the stack in our DFT code, 16 runs (173 atoms): 170 to 827 s each on 16 vCPUs (AMD EPYC, Intel Xeon)."]}